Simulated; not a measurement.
{"formula": "La5Sn2Bi2", "space_group": "Cmce", "property": "Mössbauer parameters", "of": {"nucleus": "119Sn"}, "method": {"name": "r²SCAN+rVV10", "program": "dft", "known_error": "In our tests its isomer shifts missed 27 measured ones by 0.12 mm/s on average, and its splittings were typically a quarter off, and too large for tin(II)."}, "notes": ["The parameters are for atoms at rest. Velocities are for the γ ray of 23.87 keV. The splitting has the sign of eQVzz, for the excited level's tabulated quadrupole moment Q of −132 mb (Stone, IAEA, INDC(NDS)-0833, 2021).", "The hyperfine field rests on the calculated magnetic order, leaves out its orbital and dipolar parts, and isn't given as a value. At Sb in Pd₂MnSb it was 15% too large (Phys. Rev. C 13, OSTI 7362589).", "The isomer shift is against CaSnO₃ or SnO₂, from the density at the nucleus by a straight line that is fitted to the measured shifts of 27 sites. How well it ranks similar crystals hasn't been tested.", "Spin–orbit coupling is left out, which can move the gradients at and beside Sn and Bi. In our tests it moved some heavy elements' by next to nothing, and Bi's in Bi₂Se₃ by over half.", "The gradients are those of the magnetic state, whose order, uneven filling of the orbitals or slight distortion can give a site a gradient or an asymmetry that the structure's symmetry forbids."], "caution": "The crystal's structure or ground state is in some doubt; see the notes after the results.", "structure": {"cell": {"a": 16.357, "b": 8.602, "c": 8.653}, "sites": [["La", "4a", 0, 0, 0], ["La", "16g", 0.1344, 0.1725, 0.3308], ["Sn", "8f", 0, 0.1285, 0.6288], ["Bi", "8d", 0.2052, 0, 0]], "relaxed_in": "r²SCAN+rVV10", "starting_structure": "a calculated one from the Alexandria database"}, "values": {"sites": {"Sn": {"isomer_shift_mm_per_s": 1.88, "quadrupole_splitting_mm_per_s": -1.1, "Vzz_1e21_V_per_m2": 13.2, "asymmetry": 0.12, "Vzz_axis": "towards a neighbouring Sn", "contact_hyperfine_field_T": null}}}, "ground_state": {"method": "r²SCAN+rVV10", "program": "dft", "energy_above_hull_meV_per_atom": 0, "magnetic_order": "ferromagnetic"}, "notes_on_the_results": {"notes": ["At Sn the calculation gives a contact hyperfine field of −5.5 T, counted as positive along the crystal's net spin moment.", "By Löwdin's projections, Sn's valence shell holds 1.37 s and 3.08 p electrons, of which the p orbital along the axis of Vzz holds 0.89 electrons, and the two across it 1.09 each on average. These counts move charge from anions to cations, so they compare only between sites with like neighbours, and to about 0.03 electron. In our tests such counts followed large changes of a gradient, but not always those of about 10%. In a few test crystals an s electron was worth about +3.6 mm/s of shift, and a p electron −0.4.", "The remaining notes are on the crystal's structure and ground state.", "DFT often gives a metal weak moments that the real one lacks, so this one's may not be real."]}, "run_times": {"this_property": ["r²SCAN+rVV10 single point with electric field gradients, 2 runs (18 atoms, spin-polarised): 89 s (144 k-points) and 2.6 min (320 k-points) on 16 vCPUs (AMD EPYC).", "r²SCAN+rVV10 single point (18 atoms, 144 k-points, spin-polarised): 1.8 min on 16 vCPUs (AMD EPYC).", "Together these used 95 vCPU-minutes."]}}